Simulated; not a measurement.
{"formula": "Ti4Al3", "space_group": "P6/mmm", "property": "Bader charges", "method": {"name": "r²SCAN, with Bader's analysis of the density", "program": "our DFT code", "known_error": "In our tests on over 100 crystals, our DFT code's and VASP's mean charges of an element differed by 0.01 e in the median, and by about 0.3 e at most, in perchlorates, where our DFT code's match a calculation with all the electrons."}, "notes": ["Sites are numbered by element in the order of the structure's list, and are given only where an element's atoms differ by 0.05 e or more.", "A Bader charge is not an oxidation state: in a salt it's usually smaller, and in an alloy it also counts how the atoms share the space.", "Our own script averages the atoms' charges, and gives any maximum of the density on a bond between two like atoms of a non-metal or metalloid to those atoms.", "Electrons between the atoms, as in an electride, count as an atom's unless the density has a maximum there."], "structure": {"cell": {"a": 5.145, "c": 4.934}, "sites": [["Ti", "2c", "1/3", "2/3", 0], ["Ti", "2e", 0, 0, 0.2297], ["Al", "3g", 0.5, 0, 0.5]], "relaxed_in": "r²SCAN", "starting_structure": "a calculated one from the Alexandria database"}, "values": {"mean_charges_e": {"Ti": 0.64, "Al": -0.85}, "charges_of_unlike_sites_e": {"Ti1": 0.86, "Ti2": 0.41}, "mean_basin_volumes_Å3": {"Ti": 14.2, "Al": 18.7}}, "ground_state": {"method": "r²SCAN", "program": "our DFT code", "energy_above_hull_meV_per_atom": 5, "magnetic_order": "none"}, "run_times": {"this_property": ["Our DFT code, r²SCAN single point with Bader charges (7 atoms, 10×10×10 k-mesh): 12 s on 4 vCPUs (AMD EPYC)."]}}